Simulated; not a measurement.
{"formula": "La4Pt2Bi", "space_group": "Cmcm", "property": "surface energy and work function", "of": {"face": "(0 1 0)", "termination": "half a plane of La, with La at 0.87 Å beneath it as cut"}, "method": {"name": "r²SCAN on a slab", "program": "dft", "known_error": "In our r²SCAN tests, work functions were 0.2 eV too low on average and up to 0.7 (37 faces of 16 crystals), and five elements' mean surface energies within 21% of measurement; compounds' are untested."}, "notes": ["The slab was started in the crystal's magnetic order, and no other was tried at the face.", "The surface stress is rough: in our test on one face of a metal, it went from 0.8 to 1.9 N/m with the mesh and the thickness.", "The cut leaves half of one plane on each side, and a face that ends in a whole plane can have very different values.", "The cut breaks 9.4 La–Bi (3.30 to 3.98 Å) and 6.3 La–Pt (2.99 Å) bonds per nm², for the two new faces together.", "The slab is bare and stoichiometric. A learned potential (PET-OMat) chose its cut and starting positions, from which r²SCAN relaxed it, with its middle held. A reconstruction may have been missed, and no other thickness was tried.", "The values leave out spin–orbit coupling."], "caution": "The crystal's structure or ground state is in some doubt; see the notes after the results.", "structure": {"cell": {"a": 4.385, "b": 14.11, "c": 14.582}, "sites": [["La", "4a", 0, 0, 0], ["La", "4c", 0, 0.4381, 0.25], ["La", "8f", 0, 0.2651, 0.6127], ["Pt", "8f", 0, 0.3693, 0.0592], ["Bi", "4c", 0, 0.1127, 0.25]], "relaxed_in": "r²SCAN", "starting_structure": "a calculated one from the Alexandria database", "slab": {"atoms": 28, "thickness_A": 14.1, "surface_cell": {"a": 4.39, "b": 14.58, "gamma": 90.0}}}, "values": {"surface_energy_J_per_m2": 0.98, "work_function_eV": 2.73, "tensile_surface_stress_averaged_over_directions_N_per_m": -0.1, "outer_atoms_move_out_from_slab_middle_A": {"La": -0.43}}, "ground_state": {"method": "r²SCAN", "program": "dft", "energy_above_hull_meV_per_atom": 33, "magnetic_order": "none"}, "notes_on_the_results": {"notes": ["Another cut of this face gives 0.97 J/m², as the mean of its two sides.", "The remaining notes are on the crystal's structure and ground state.", "No moments are counted, by the atomic spheres and the net moment, but the run that gives the ground state's energy is spin-polarised, which the real crystal may not be. Its spin density's absolute value adds up to 0.08 μB per atom. Other results here may be for a state without spin."]}, "run_times": {"this_property": ["The learned potential PET-OMat, first guess at the structure, which DFT may not use (14 atoms): 12 s on 4 vCPUs (AMD EPYC).", "The learned potential PET-OMat, screening and relaxations of candidate slabs, 3 runs (at most 96 atoms): from 45 s (1 face) to 3.0 min (13 faces) on 16 vCPUs (Intel Xeon), summing to 4.6 min.", "r²SCAN relaxation in a fixed cell, 5 runs (spin-polarised, cell with vacuum): from 3.2 min (14 atoms, 45 k-points, 5 steps) to 12 min (28 atoms, 27 k-points, 7 steps) on 16 vCPUs (Intel Xeon), summing to 32 min.", "r²SCAN single point, 7 runs (spin-polarised): from 2.6 min (14 atoms, 104 k-points, cell with vacuum) to 7.2 min (28 atoms, 52 k-points, cell with vacuum) on 16 vCPUs, summing to 38 min.", "r²SCAN single point, 2 runs (spin-polarised): 3.5 min (14 atoms, 520 k-points) and 7.6 min (28 atoms, 260 k-points) on 16 vCPUs (AMD EPYC).", "Together these used 23 vCPU-hours.", "These runs were for 5 cuts of its faces together."]}}